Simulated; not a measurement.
{"formula": "Na2CuH3", "space_group": "Cmce", "property": "point defect", "of": {"defect": "Sr on Na's site", "site": ["Na", "8f", 0, 0.0472, 0.1527]}, "method": {"name": "HSE06 supercell at one k-point, with the atoms held where r²SCAN left them after a search in PBEsol, and corrected for its size", "program": "VASP 6.6.1, with our DFT code for the band gap and the permittivities, and pydefect 0.10.1 for the correction"}, "notes": ["Charges from +1 to −1 were calculated, in a supercell of 96 atoms whose images lie 10.1 Å apart. There, at one mean-value k-point, away from Γ, VASP relaxed twelve defect structures with PBEsol, and then, with r²SCAN, the best at each charge that the defect held. A relaxation stops, often at its first step in the second functional, once it is predicted to gain under 4 meV more in the first or 8 meV in the second, and that gain is counted. One that runs out of steps may have up to 50 meV left. The size correction (after Kumagai and Oba) uses a static permittivity of 9.9 to 12.4 by axis. Of two sites it is on the one that is lowest at a charge of +1, by 0.13 eV in PBEsol. Its other charges were started only there, and on another site its levels may differ.", "Only the nearest neighbours are listed, so longer bonds may be left out.", "The remaining notes are on the crystal's structure and ground state.", "The gap in r²SCAN is typically 20 to 30% too narrow, by our tests."], "caution": "Some of these results are doubtful; see the notes after them.", "structure": {"cell": {"a": 5.058, "b": 9.865, "c": 11.423}, "sites": [["Na", "8f", 0, 0.0472, 0.1527], ["Na", "8f", 0, 0.1508, 0.5708], ["Cu", "8f", 0, 0.2462, 0.3298], ["H", "8e", 0.25, 0.303, 0.25], ["H", "8f", 0, 0.0868, 0.366], ["H", "8f", 0, 0.1553, 0.9456]], "relaxed_in": "r²SCAN", "starting_structure": "a guess, made by putting other elements into another crystal's structure, and relaxing or resizing it with learned potentials"}, "values": {"host_band_gap_eV": 3.65, "stable_charges": null, "transition_levels": [{"charges": "+1/0", "above_valence_band_eV": null, "below_conduction_band_eV": null}, {"charges": "0/-1", "above_valence_band_eV": null, "below_conduction_band_eV": null}]}, "ground_state": {"method": "r²SCAN", "program": "our DFT code", "energy_above_hull_meV_per_atom": 0, "magnetic_order": "none"}, "notes_on_the_results": {"notes": ["VASP then ran HSE06 on four of the defect's structures and on the perfect cell, with the atoms held. Those are the states that were stable in r²SCAN or might become so, and the hybrid hasn't tested any other charge. The valence-band top is the perfect cell's highest level, moved by r²SCAN's step from its k-point to the true top, and the gap of 3.6 eV is HSE06's by our DFT code.", "As the Fermi level rises through the gap, the defect's charge seems to go from +1 to 0, then −1. (+1/0) isn't settled: at a charge of 0, the study in r²SCAN, with self-interaction taken out, traps its electron, and the hybrid binds it less than that study does, and by under 0.6 eV if at all, on a structure from that study. Whatever that state's energy, the charges +1 and −1 cross 3.32 eV above the valence-band top and 0.33 eV below the conduction-band bottom, so the donor level is at least that deep. (0/−1) isn't settled: at a charge of 0, the study in r²SCAN, with self-interaction taken out, traps its electron, and the hybrid binds it less than that study does, and by under 0.6 eV if at all, on a structure from that study. The charge of −1 may not be stable at all, since the state at a charge of 0 may lie lower.", "Counting from the valence-band top, the study from r²SCAN's energies, in the same gap, has (+1/0) at 2.72 eV. That study's energy at a charge of 0 isn't plain r²SCAN's, whose self-interaction tends to spread a carrier. The trapped electron's energy is taken from its orbital, as calculated in the same structure without that carrier. Not all of that study's levels are settled.", "At a charge of +1, it has 9 H at 2.42 to 2.78 Å and 1 Cu at 2.94 Å, where Na had 6 H at 2.29 to 2.94 Å and 1 Cu at 2.82 Å. At a charge of −1, it has 8 H at 2.43 to 2.74 Å and 1 Cu at 2.92 Å, where Na had 5 H at 2.29 to 2.60 Å and 1 Cu at 2.98 Å, and one H atom has moved 0.8 Å away from the defect's site.", "With self-interaction taken out, the study in r²SCAN traps an electron 0.93 eV from the conduction-band bottom, at a charge of 0. Methods can differ by half an eV or more on such a carrier, even on one structure.", "These further numbers aren't settled. A state at a charge of 0 isn't counted, since a carrier is bound less than in r²SCAN with its self-interaction taken out. If it is counted, then by HSE06's own states, at +1, 0 and −1, (+1/0) lies 0.54 eV below the conduction-band bottom, and (0/−1) lies 0.11 eV below the conduction-band bottom.", "No starting structure put a second electron into the first one's distortion, so a state with two may lie lower than any here, which would deepen its level or add one.", "HSE06 often makes so wide a gap too narrow, by a few tenths of an eV or, in the widest, by over 2 eV, so levels may lie further from one edge or both than is given, and one just inside the true gap may be missed.", "The remaining notes are on the crystal's structure and ground state.", "Learned potentials relaxed some other structures of this formula and put them higher, and DFT didn't calculate them, so one may still be lower."], "on_the_method": {"known_error": "Twenty donors' levels were 0.13 eV from measured ones on average, but the eight deeper than 0.1 eV were 0.3 off and the worst 1.2."}}, "run_times": {"this_property": ["Our DFT code, r²SCAN single point (24 atoms, 30 k-points): 9 s on 4 vCPUs (Intel Xeon).", "Our DFT code, HSE06 single point with band energies (24 atoms, 30 k-points, bands at 2 k-points): 54 s on 16 vCPUs (AMD EPYC).", "Our DFT code, r²SCAN single point with band energies (24 atoms, 108 k-points, bands at 4 k-points): 18 s on 4 vCPUs (Intel Xeon).", "Our DFT code, r²SCAN DFPT Γ-point phonons, permittivity and Born charges with their ground state (24 atoms, 81 k-points, further k-points of its own for the field's response): 84 s on 16 vCPUs (Intel Xeon).", "pydefect, finite-size charge corrections, 21 runs: 2 to 6 s each on 4 vCPUs (AMD EPYC), summing to 53 s.", "Its runs, timed or not, include those on the perfect crystal, and the semilocal search for the defect's structures."]}}